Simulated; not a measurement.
{"formula": "K2In3GaBr6", "space_group": "C2/m", "property": "band gap", "method": {"name": "HSE06, without phonons or spin–orbit coupling, but for the values that name the coupling", "program": "dft", "known_error": "In our tests on 31 oxides and halides of Zn, Cd, Ga, In, Ge, Sn or Sb, HSE06's gap was nearly always narrower than the measured one, by 0.55 eV on average."}, "notes": ["HSE06's band edges were sought on its k-mesh, at points where the ground state's bands lie at or near their edges, and where its own levels pointed to a narrower gap. So a place that symmetry doesn't fix is usually taken from those bands, and is only rough.", "Coordinates of k are in the reciprocal axes of the conventional cell."], "values": {"band_gap_eV": 2.62, "gap_type": "indirect, but nearly direct", "valence_top_at": "near k = (0, 0.5, 0)", "conduction_bottom_at": "zone-boundary point k = (1, 0, 0)", "least_direct_gap_eV": 2.65, "least_direct_gap_at": "zone-boundary point k = (1, 0, 0)", "band_gap_with_spin_orbit_eV": 2.6}, "structure": {"cell": {"a": 20.137, "b": 4.572, "c": 9.242, "beta": 104.54}, "sites": [["K", "4i", 0.3361, 0, 0.165], ["In", "2a", 0, 0, 0], ["In", "4i", 0.3314, 0, 0.6583], ["Ga", "2c", 0, 0, 0.5], ["Br", "4i", 0.158, 0, 0.5876], ["Br", "4i", 0.1682, 0, 0.0851], ["Br", "4i", 0.4975, 0, 0.7384]], "relaxed_in": "r²SCAN+rVV10", "starting_structure": "a calculated one from the Alexandria database"}, "ground_state": {"method": "r²SCAN+rVV10", "program": "dft", "energy_above_hull_meV_per_atom": 92, "band_gap_eV": 2.18, "magnetic_order": "none"}, "notes_on_the_results": {"notes": ["The gap with spin–orbit coupling is HSE06's, less the 0.02 eV that the coupling takes from the gap in r²SCAN on this structure."]}, "run_times": {"this_property": ["HSE06 single point with band energies (12 atoms, 30 k-points, bands at 7 k-points): 29 s on 16 vCPUs (Intel Xeon).", "r²SCAN single point, 2 runs (12 atoms): 20 s (24 k-points) and 25 s (96 k-points) on 4 vCPUs (Intel Xeon).", "r²SCAN single point with band energies, 2 runs (12 atoms, 24 k-points): 10 s (bands at 75 k-points) and 12 s (bands at 56 k-points) on 16 vCPUs.", "r²SCAN single point with band energies (12 atoms, 24 k-points, bands at 11 k-points): 14 s on 4 vCPUs (Intel Xeon).", "r²SCAN+SOC single point with band energies (12 atoms, 24 k-points, with a search for the band edges over many further k-points): 18 s on 16 vCPUs (Intel Xeon).", "Together these used 22 vCPU-minutes.", "Of these, the runs added for a study of the band edges with spin–orbit coupling (methods run: r²SCAN, r²SCAN+SOC) used 15 vCPU-minutes.", "A calculation may also rest on runs that weren't added for it."]}}